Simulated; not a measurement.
{"formula": "CaRuRhP2", "space_group": "I-4m2", "property": "relaxed structure and formation energy", "method": {"name": "r²SCAN", "program": "dft", "known_error": "On compounds other than oxides and halides in our tests, it missed measured formation enthalpies by 0.06 eV per atom and volumes by 1.6% on average. Its competing phases and elements may have used any of our builds. Put on one zero, their energies agreed within 0.13 meV per atom in nine of ten, but about one magnetic run in fifty ended in another state."}, "notes": ["A learned potential took the relaxation's first steps, and DFT finished it. No distortion of lower symmetry was looked for, except any that an order of spins or orbitals brings, so the crystal may be unstable against one.", "The hull is built from a list of measured and predicted phases of these elements, in the same method. Most of those were relaxed by a learned potential and then loosely by DFT, which in a few left the potential's cell as it was.", "In our tests the cohesive energies of 22 transition metals missed by 0.4 eV per atom on average, and a compound carries its elements' errors in proportion.", "The states at the Fermi level are averaged over about 0.1 eV.", "Our list of phases has no other structure of this formula, so none was compared."], "values": {"formation_energy_eV_per_atom": -1.045, "energy_above_hull_meV_per_atom": 19, "cohesive_energy_eV_per_atom": 5.16, "band_gap_eV": 0.0, "states_at_fermi_level_per_eV_per_atom": 0.36, "unenhanced_sommerfeld_coefficient_mJ_per_K2_per_mol_of_atoms": 0.84, "density_g_per_cm3": 6.44, "volume_Å3_per_atom": 15.78, "magnetic_order": "none", "dimensions_of_bonding": 3, "is_polar": false, "nearest_neighbours_Å": {"Rh–P": 2.35, "Ru–P": 2.35, "Ca–P": 3.08}, "neighbours": {"Ca": "8 P at 3.08 Å [2 more P at 3.70 Å]", "Ru": "4 P at 2.35 Å and 4 Rh at 2.83 Å [RuP₄ tetrahedron, angles 106 to 117°]", "Rh": "4 P at 2.35 Å and 4 Ru at 2.83 Å [RhP₄ tetrahedron, angles 106 to 117°]", "P": "2 Ru at 2.35 Å, 2 Rh at 2.35 Å, 1 P at 2.45 Å and 4 Ca at 3.08 Å"}, "shortest_distances_of_other_pairs_Å": {"Ca–Ru": 3.17, "Ca–Rh": 3.17}, "lowest_mixture_of_other_formulas": [{"formula": "CaRh2P2", "space_group": "P3_221", "share_of_atoms": 0.5, "formation_energy_eV_per_atom": -1.1, "structure_is_by_analogy": true}, {"formula": "CaRu2P2", "space_group": "I4/mmm", "share_of_atoms": 0.5, "formation_energy_eV_per_atom": -1.028, "structure_is_from": "the Materials Project"}], "energy_above_that_mixture_meV_per_atom": 19}, "structure": {"cell": {"a": 4.003, "c": 9.844}, "sites": [["Ca", "2a", 0, 0, 0], ["Ru", "2c", 0, 0.5, 0.25], ["Rh", "2d", 0, 0.5, 0.75], ["P", "4e", 0, 0, 0.3755]], "relaxed_in": "r²SCAN", "before_relaxation": {"source": "a calculated one from the Open Quantum Materials Database", "space_group": "I-4m2", "cell": {"a": 4.033, "c": 9.859}, "sites": [["Ca", "2a", 0, 0, 0], ["Ru", "2c", 0, 0.5, 0.25], ["Rh", "2d", 0, 0.5, 0.75], ["P", "4e", 0, 0, 0.3767]]}}, "notes_on_the_results": {"notes": ["Through its 8 P, Ca shares faces with 4 Ca, edges with 4 Ca, 4 Ru and 4 Rh, and corners with 8 Ru and 8 Rh. Through its 4 P, Ru shares edges with 4 Ca and 4 Rh, and corners with 8 Ca and 4 Ru (Ru–P–Ru 117°). Through its 4 P, Rh shares edges with 4 Ca and 4 Ru, and corners with 8 Ca and 4 Rh (Rh–P–Rh 117°).", "The formation energy is relative to fcc Ca, hcp Ru, fcc Rh and black P (measured enthalpies usually start from red P or else from white P, which lies higher).", "No lower state came from starting with parallel or opposed spins."]}, "run_times": {"relaxation_and_ground_state": ["The learned potential PET-MAD, first guess at the structure, which DFT may not use (5 atoms): 17 s on 4 vCPUs (AMD EPYC).", "r²SCAN single point, 10 runs: from 6 s (5 atoms, 400 k-points, light settings) to 24 s (10 atoms, 200 k-points, spin-polarised, light settings) on 4 vCPUs (AMD EPYC), summing to 1.8 min.", "r²SCAN single point (10 atoms, 288 k-points, spin-polarised, light settings): 17 s on 16 vCPUs (AMD EPYC).", "r²SCAN relaxation (5 atoms, 512 k-points, 6 steps): 13 s on 4 vCPUs (AMD EPYC).", "r²SCAN single point with band energies (5 atoms, 576 k-points, bands at 284 k-points): 16 s on 4 vCPUs (AMD EPYC).", "Together these used 15 vCPU-minutes."]}}